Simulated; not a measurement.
{"series": "Exchange of Cl in GaMe2Cl with a co-reactant, in the gas", "what_changes": "the co-reactant", "about": "These values are gathered from the members' own records, and the series may have further members that aren't given here. A pair of members is compared in the methods that have both. The methods disagree on it if two put it in opposite orders, each by more than any stated margin, and it's otherwise too close to tell if one is within that margin. Signs are counted likewise. A percentage is null where the mean size is within the margin. Agreement between methods doesn't show that they're right.", "quantities": [{"quantity": "the reaction's enthalpy at 298 K, in kJ/mol", "methods_and_checks": ["Single points, in Gaussian bases, on PBE0-D3(BJ) structures, with shared vibrational and spin–orbit terms. CCSD(T) is in a triple-zeta basis, with MP2's correction to quadruple zeta. A member may never have been made. The check that follows covers only the members that are marked as within it. On 30 measured exchange enthalpies (nearly all the mean, per ligand, of replacing all of a centre's halides, methyls or hydrides with HF or water), ωB97M-V is off by a mean of 5 kJ/mol (11%), and passes the marks that were set beforehand."], "members": [{"member": "HF, which leaves F on the centre and gives H–Cl", "note": "It's within the check.", "ωB97M-V": 25.0, "PBE0-D3(BJ)": 30.5, "r²SCAN-D4": 23.0, "ωB97M(2)": 24.4, "CCSD(T)": 27.7}, {"member": "NH3, which leaves NH2 on the centre and gives H–Cl", "ωB97M-V": 85.0, "PBE0-D3(BJ)": 88.1, "r²SCAN-D4": 87.5, "ωB97M(2)": 82.9, "CCSD(T)": 80.0}, {"member": "H2O, which leaves OH on the centre and gives H–Cl", "ωB97M-V": 64.9, "PBE0-D3(BJ)": 69.1, "r²SCAN-D4": 64.0, "ωB97M(2)": 61.9, "CCSD(T)": 61.6}], "agreement": {"margin": 4.0, "all methods": {"on_each_member's_sign": {"agree": 3, "disagree": 0}, "on_each_pair's_order": {"agree": 3, "disagree": 0}}, "PBE0-D3(BJ) against ωB97M-V": {"on_each_member's_sign": {"agree": 3, "disagree": 0}, "on_each_pair's_order": {"agree": 3, "disagree": 0}, "mean_difference": 4.27, "mean_absolute_difference_as_percent_of_the_mean_size": 7.3, "mean_absolute_difference_in_changes_between_members_as_percent_of_their_mean_size": 4.0}, "r²SCAN-D4 against ωB97M-V": {"on_each_member's_sign": {"agree": 3, "disagree": 0}, "on_each_pair's_order": {"agree": 3, "disagree": 0}, "mean_difference": -0.133, "mean_absolute_difference_as_percent_of_the_mean_size": 3.1, "mean_absolute_difference_in_changes_between_members_as_percent_of_their_mean_size": 7.5}, "ωB97M(2) against ωB97M-V": {"on_each_member's_sign": {"agree": 3, "disagree": 0}, "on_each_pair's_order": {"agree": 3, "disagree": 0}, "mean_difference": -1.9, "mean_absolute_difference_as_percent_of_the_mean_size": 3.3, "mean_absolute_difference_in_changes_between_members_as_percent_of_their_mean_size": 4.0}, "CCSD(T) against ωB97M-V": {"on_each_member's_sign": {"agree": 3, "disagree": 0}, "on_each_pair's_order": {"agree": 3, "disagree": 0}, "mean_difference": -1.87, "mean_absolute_difference_as_percent_of_the_mean_size": 6.3, "mean_absolute_difference_in_changes_between_members_as_percent_of_their_mean_size": 12.8}}}]}